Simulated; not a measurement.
{"formula": "NaGa2PaCl8", "space_group": "P2/m", "property": "one free layer's structure and bands, and the energy to peel it off the crystal", "method": {"name": "r²SCAN+rVV10, with HSE06 for the gap that is marked so", "program": "dft", "known_error": "In our tests its exfoliation energies lay within the wide scatter of measurements for three crystals and 35% under the one measurement for a fourth, the gaps of 11 monolayers were on average a fifth narrower than tunnelling spectra give on a substrate (which itself narrows them), and the ionisation energies of three dichalcogenides were within 0.15 eV of the usual values on a substrate, so that with the narrow gaps their affinities came out 0.4 to 0.6 eV too large, while wide-gap BN's ionisation energy was 1.5 eV too small. Those tests were all without HSE06."}, "notes": ["Energies are for each Å² that the layer has in the crystal.", "X lies along the layer's a, and Y along its b.", "The layer's other figures leave out spin–orbit coupling.", "The layer was relaxed with about 14 Å of vacuum between its images, keeping its symmetry, and wasn't tested for distortions or unstable vibrations. Its cell is converged to about 0.3% by its stress, with any steps made between relaxations in fixed cells.", "The space group and the ground state are the bulk crystal's, as are the sizes of the errors in the later notes, though their warnings about the method hold for the layer too.", "The remaining notes are on the crystal's structure and ground state.", "Few compounds of Pa have been made, so a missing competing phase is likelier than usual.", "Where empty 5f levels set the gap, that in r²SCAN+rVV10 can be far narrower than a hybrid functional's, and we haven't tested it against measurement.", "With spin–orbit coupling a gap in r²SCAN+rVV10 is usually too narrow, so it needn't be nearer the real one than the gap without."], "caution": "Some of these results are doubtful; see the notes after them.", "values": {"exfoliation_energy_meV_per_Å2": 7.0, "exfoliation_energy_meV_per_atom": 43, "exfoliation_energy_without_relaxing_the_layer_meV_per_Å2": 11.6, "exfoliation_energy_from_a_better_stacking_meV_per_Å2": 7.9, "layer_band_gap_eV": 1.02, "layer_gap_is_direct": null, "layer_least_direct_gap_eV": 1.02, "layer_least_direct_gap_at": "Γ", "layer_band_gap_hse06_eV": 2.02, "layer_band_gap_with_spin_orbit_eV": 0.87, "layer_ionisation_energy_eV": 6.35, "layer_electron_affinity_eV": 5.33, "layer_magnetic_order": "none", "layer_thickness_between_outermost_nuclei_Å": 3.13, "layer_strain_when_freed_percent": {"least": -10.9, "greatest": -1.0}, "layer_spacing_in_the_crystal_Å": 4.86, "shortest_contact_between_layers_Å": 3.21}, "structure": {"free_layer": {"layer_group_in_its_standard_setting": "p2/m11", "cell": {"a": 8.198, "b": 7.991, "gamma": 90.0}, "columns": ["element", "x", "y", "height_Å"], "atoms": [["Na", 0.0, 0.0, 0.0], ["Ga", 0.2294, 0.5, 0.0], ["Ga", 0.7706, 0.5, 0.0], ["Pa", 0.5, 0.0, 0.0], ["Cl", 0.5, 0.2469, -1.566], ["Cl", 0.2754, 0.8614, -1.42], ["Cl", 0.7246, 0.8614, -1.42], ["Cl", 0.0, 0.3219, -1.083], ["Cl", 0.0, 0.6781, 1.083], ["Cl", 0.2754, 0.1386, 1.42], ["Cl", 0.7246, 0.1386, 1.42], ["Cl", 0.5, 0.7531, 1.566]], "relaxed_in": "r²SCAN+rVV10"}, "bulk_crystal": {"cell": {"a": 6.458, "b": 8.284, "c": 6.773, "beta": 94.67}, "sites": [["Na", "1a", 0, 0, 0], ["Ga", "2l", 0.5, 0.2242, 0.5], ["Pa", "1b", 0, 0.5, 0], ["Cl", "2m", 0.358, 0, 0.2576], ["Cl", "2n", 0.3492, 0.5, 0.1936], ["Cl", "4o", 0.1207, 0.2751, 0.7719]], "relaxed_in": "r²SCAN+rVV10", "starting_structure": "a calculated one from the Alexandria database"}}, "ground_state": {"method": "r²SCAN+rVV10", "program": "dft", "energy_above_hull_meV_per_atom": 137, "magnetic_order": "none"}, "notes_on_the_results": {"notes": ["The layer changes its shape when it's freed, with atoms moving by up to 0.8 Å.", "By an estimate from runs of rigid layers, the crystal would gain 1.0 meV/Å² by sliding its layers to another stacking.", "The layer's gap comes out indirect, with its valence top at Γ and its conduction bottom at Y, but by under 0.1 eV, too little for the method to settle.", "In HSE06, by the DFT code, at the same positions and without spin–orbit coupling, the layer's gap is 2.02 eV, direct or nearly so. The crystal's gap in HSE06 is 1.85 eV.", "In the DFT code's r²SCAN+rVV10, the layer's gap is 0.87 eV with spin–orbit coupling and 1.02 eV without.", "The shortest contact between the crystal's layers is Ga–Cl, which may be partly a chemical bond, unlike those in the van der Waals crystals of our tests."]}, "run_times": {"this_property": ["r²SCAN+rVV10 single point, 9 runs (12 atoms, 128 k-points): 9 to 15 s each on 16 vCPUs (Intel Xeon), summing to 1.9 min.", "r²SCAN+rVV10 single point, 3 runs (12 atoms, cell with vacuum): from 20 s (9 k-points) to 41 s (16 k-points) on 4 vCPUs (Intel Xeon), summing to 81 s.", "r²SCAN+rVV10 relaxation in a fixed cell, 10 runs (12 atoms, 16 k-points, cell with vacuum): from 15 s (6 steps) to 30 s (7 steps) on 16 vCPUs (Intel Xeon), summing to 3.5 min.", "r²SCAN+rVV10 single point with band energies, 4 runs (12 atoms, cell with vacuum): from 16 s (8 k-points, bands at 33 k-points) to 23 s (9 k-points, bands at 40 k-points) on 16 vCPUs (Intel Xeon), summing to 77 s.", "HSE06 single point (12 atoms, 4 k-points, cell with vacuum): 70 s on 32 vCPUs (Intel Xeon).", "HSE06 single point with band energies (12 atoms, 54 k-points, bands at 4 k-points): 1.8 min on 32 vCPUs (Intel Xeon).", "r²SCAN+rVV10+SOC single point with band energies, 2 runs (12 atoms, 9 k-points, cell with vacuum): 23 s (with a search for the band edges over many further k-points) and 25 s (bands at 13 k-points) on 16 vCPUs (Intel Xeon).", "Together these used 3.6 vCPU-hours."]}}